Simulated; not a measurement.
{"formula": "Zr3Ni12Al", "space_group": "P4/mmm", "property": "orbital make-up of the electronic states", "method": {"name": "r²SCAN, with Löwdin's projections of the states", "program": "our DFT code", "known_error": "In our tests on 61 crystals, our DFT code and VASP agreed within 0.05 eV on a centre and 1 point on a share nine times in ten, but another choice of orbitals often changes a share by 10 to 60% of itself, and typically moves a centre by 0.1 eV, or by 0.3 for an early metal's d and 0.7 for a metal's p."}, "notes": ["Our DFT code projects the states on free atoms' orbitals, made orthogonal by Löwdin's method, and our own script averages over energy, so counts and shares are approximate.", "A shell's centre is the mean energy of the middle 80% of its filled states, over all its element's atoms, and its marks are the means around their 10% and 90% points. Its count includes its share of the bonds, so a formally empty shell has one too.", "Energies are from the Fermi level, and states are counted down to −12 eV, or −17 for Zr 4d and Al 3p. A shell may have gaps between its marks, so its centre is a mean and needn't be a level. Weight in a distant band can pull a mark far out, and the centre too.", "Densities of states are of both spins, and are converged to about 5%, except beside narrow peaks and in dips. Those at the Fermi level are averaged over about 0.1 eV, so beside a steep edge they take in its tail.", "The rest of the states lies in shells that aren't named, such as most elements' outer s, or in no orbital, as between the atoms. Most metals' empty p shells aren't projected on, so their neighbours' counts and shares take in part of that weight."], "caution": "The crystal's structure or ground state is in some doubt; see the notes after the results.", "structure": {"cell": {"a": 3.689, "c": 14.5}, "sites": [["Zr", "1a", 0, 0, 0], ["Zr", "2g", 0, 0, 0.2595], ["Ni", "1c", 0.5, 0.5, 0], ["Ni", "1d", 0.5, 0.5, 0.5], ["Ni", "2h", 0.5, 0.5, 0.2562], ["Ni", "4i", 0, 0.5, 0.1284], ["Ni", "4i", 0, 0.5, 0.3861], ["Al", "1b", 0, 0, 0.5]], "relaxed_in": "r²SCAN", "starting_structure": "a calculated one from the Alexandria database"}, "values": {"filled_shells": {"Zr 4d": {"electrons_per_atom": 3.3, "centre_eV": -3.2, "lower_mark_eV": -4.9, "upper_mark_eV": -1.2}, "Ni 3d": {"electrons_per_atom": 8.9, "centre_eV": -2.03, "lower_mark_eV": -3.6, "upper_mark_eV": -0.7}, "Al 3p": {"electrons_per_atom": 2.5, "centre_eV": -4.2, "lower_mark_eV": -6.8, "upper_mark_eV": -1.6}}, "states_at_the_fermi_level_per_eV_per_atom": 0.31, "mean_states_per_eV_per_atom_in_ranges_from_the_fermi_level": {"−1.5 to 0 eV": 1.61, "−0.3 to 0 eV": 0.52, "0 to 0.3 eV": 0.14, "0 to 1.5 eV": 0.64}, "shares_at_the_fermi_level_percent": {"Ni 3d": 79, "Zr 4d": 7, "Al 3p": 2, "the rest": 12}, "states_at_the_fermi_level_per_eV_per_atom_of_its_element": {"Zr 4d": 0.11, "Ni 3d": 0.32, "Al 3p": 0.11}}, "ground_state": {"method": "r²SCAN", "program": "our DFT code", "energy_above_hull_meV_per_atom": 20, "magnetic_order": "ferromagnetic", "kind_of_order_is_decided_in_this_method": false}, "notes_on_the_results": {"notes": ["Within 1.5 eV of the Fermi level the density of states, per eV and atom and averaged over about 0.1 eV, is highest (2.80) at the lower end of that range. Within 1.5 eV of the Fermi level it is lowest (0.079) at +0.30 eV.", "The remaining notes are on the crystal's structure and ground state.", "The magnetic order is undecided, since the lowest states are too close to rank with confidence. DFT often gives a metal weak moments that the real one lacks, so this one's may not be real."]}, "run_times": {"this_property": ["Our DFT code, r²SCAN single point with density of states (16 atoms, 300 k-points, 1,620-point k-mesh for the density of states, spin-polarised): 2.3 min on 16 vCPUs (Intel Xeon)."]}}